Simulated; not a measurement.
{"formula": "Zr4AlC2Bi", "space_group": "P-6m2", "property": "optical response and colour of a metal", "method": {"name": "r²SCAN", "program": "dft", "known_error": "In our tests on 21 metals, its reflectance near 633 nm missed the measured one by 4 percentage points in the median, but by 19 to 28 in copper, TiN and AuAl₂, and in an earlier test by 38 in VN."}, "notes": ["The spectrum is that of independent particles, without local fields or spin–orbit coupling. The free electrons' damping isn't calculated, but taken as 0.1 eV. The transitions between bands are smeared by 0.1 eV, and their lifetimes, which would smooth peaks and dips, are left out.", "A reflectance is a flat surface's at normal incidence, and the colour is that of its mirror reflection in daylight. They and ε are means over polarisations. The film is free-standing and has that mean ε, and the sunlight is AM1.5G. The sphere is far smaller than the wavelength, and a value for a range is a mean over photon energy. The dip is the lowest clear local minimum from 390 to 750 nm, and its place is only rough.", "The lowest plasmon is taken as the first energy at which ε₁ rises through zero with an ε₂ under 2, or under 5 if that zero is sharp. The strongest peak of energy loss can lie far higher. Over 8 eV ε₁ often grazes zero, so the plasmon can be many eV wide, and another zero could have counted. Its energy hasn't been tested against measurement."], "values": {"unscreened_plasma_energy_of_free_electrons_eV": 4.15, "least_unscreened_plasma_energy_over_polarisations_eV": 1.85, "polarisation_of_plasmon_and_onset": "across c", "lowest_plasmon_eV": 16.62, "interband_onset_eV": null, "reflectance_percent": {"450 nm": 39, "550 nm": 51, "633 nm": 52, "650 nm": 53}, "permittivity_at_633_nm": {"ε1": -0.88, "ε2": 17}, "dip_in_reflectance": {"wavelength_nm": 470, "reflectance_percent": 39}, "interband_ε2": {"0.5 eV": 64, "0.75 eV": 44, "1 eV": 30, "1.25 eV": 25, "1.5 eV": 20, "2 eV": 16, "3 eV": 12, "5 eV": 11}, "plasmonic_quality_−ε1/ε2_at_633_nm": 0.05, "colour_CIELAB": {"L*": 76, "a*": -2, "b*": 10, "C*": 11}, "sunlight_absorbed_by_an_opaque_piece_percent": 44, "daylight_through_a_10_nm_film_percent": 30, "width_of_hyperbolic_range_eV": 0.0, "absorption_of_a_small_sphere_in_water_um2_per_um3": {"400 to 700 nm": 17, "700 to 1350 nm": 5.8}, "mean_interband_ε2_from_800_to_2500_nm": 34}, "structure": {"cell": {"a": 3.386, "c": 14.557}, "sites": [["Zr", "2g", 0, 0, 0.331], ["Zr", "2h", "1/3", "2/3", 0.161], ["Al", "1a", 0, 0, 0], ["C", "2i", "2/3", "1/3", 0.2472], ["Bi", "1d", "1/3", "2/3", 0.5]], "relaxed_in": "r²SCAN", "starting_structure": "a calculated one from the Open Quantum Materials Database"}, "ground_state": {"method": "r²SCAN", "program": "dft", "energy_above_hull_meV_per_atom": 45, "magnetic_order": "none"}, "notes_on_the_results": {"notes": ["The free electrons' plasma energy is 4.15 eV (4.9 across c and 1.8 along c). The plasmon is given for light polarised across c, where the crystal conducts best. That polarisation's ε₁ first rises through zero at 2.55 eV, but with an ε₂ of 10 that is too damped to count as a plasmon. The lowest zero that is sharp, or has little loss, is the plasmon at 16.62 eV.", "Up to 8 eV, the mean ε₂ of the transitions between bands has a local peak of 13 at 3.3 eV. For light polarised across c, the ε₂ of the transitions between bands is already over 1 at 0.3 eV, the lowest energy that is looked at, so no onset is given. A clear window, in which it stays under 1 just above the plasmon, is looked for only where the plasmon lies under 5 eV.", "At 633 nm, by axis, ε is −1.7 + 16i across c and 0.76 + 20i along c.", "Between 0.5 and 5 eV, a small sphere of it in water absorbs with its most prominent peak at 2.51 eV, where its cross-section for each volume is 23 μm² per μm³ and ε is −0.85 + 10i for the polarisation that absorbs most. By 5 eV that cross-section has risen further, to 50. The sphere's plasmon needs ε₁ near −3.5 and a small ε₂.", "From 3.77 eV to 5.27 eV, ε₁ is negative for one polarisation and positive for another, and that is the widest of several such stretches. But to count as hyperbolic it has to be larger in size than ε₂ in both, and no such range is 0.05 eV wide. Within that stretch it comes nearest at 4.83 eV, where ε is −1.7 + 10i across c and 2.2 + 13i along c."]}, "run_times": {"this_property": ["r²SCAN single point with independent-particle optics (8 atoms, 507 k-points, 102 bands, k·p interpolation between the k-points): 70 s on 4 vCPUs (AMD EPYC)."]}}